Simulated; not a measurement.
{"formula": "YAuTe2", "space_group": "Ima2", "property": "band gap under pressure", "method": {"name": "r²SCAN+rVV10, from cells of slightly less and more volume with the shape and atoms relaxed, at 0 K", "program": "dft", "known_error": "In our tests of r²SCAN on nine mostly stiff crystals without moments, the gap's dE/d ln V was on average 1.0 eV from the measured one and its dE/dP 7 meV per GPa, though a soft crystal's error per GPa can be many times that."}, "notes": ["The remaining notes are on the crystal's structure and ground state.", "The ground state's two gaps alone don't show whether spin–orbit coupling has inverted the bands.", "Without spin–orbit coupling, a narrow gap in r²SCAN+rVV10 of a compound of Sb, Te, Hg or Tl can be too wide as well as too narrow.", "With spin–orbit coupling a gap in r²SCAN+rVV10 is usually too narrow, unless the bands are inverted, so it needn't be nearer the real one than the gap without."], "caution": "Some of these results are doubtful; see the notes after them.", "structure": {"cell": {"a": 8.139, "b": 4.108, "c": 13.119}, "sites": [["Y", "4b", 0.25, 0.0124, 0], ["Au", "4a", 0, 0, 0.1868], ["Te", "4a", 0, 0, 0.4119], ["Te", "4b", 0.25, 0.5642, 0.1835]], "relaxed_in": "r²SCAN+rVV10", "starting_structure": "a calculated one from the Alexandria database"}, "values": {"gap_slope_with_pressure_meV_per_GPa": -102, "gap_slope_with_log_volume_eV": 4.91, "least_direct_gap_slope_with_log_volume_eV": 2.46, "hydrostatic_bulk_modulus_GPa": 48.0}, "ground_state": {"method": "r²SCAN+rVV10", "program": "dft", "energy_above_hull_meV_per_atom": 32, "band_gap_eV": 0.24, "band_gap_with_spin_orbit_eV": 0.08, "magnetic_order": "none"}, "notes_on_the_results": {"notes": ["With 1% less and more volume (steps of 0.01 in ln V), and the shape and atoms relaxed, the pressure changes by +0.50 and −0.46 GPa, which is a bulk modulus of 48.0 GPa. Each 1% of volume changes a by 0.21%, b by 0.21% and c by 0.57%.", "The r²SCAN+rVV10 gap changes by −49 meV when squeezed and by +49 meV when stretched, so dE/d ln V is 4.91 eV and dE/dP is −102.2 meV per GPa.", "The least direct gap changes by −25 meV when squeezed and by +25 meV when stretched, so its dE/d ln V is 2.46 eV and its dE/dP is −51.2 meV per GPa.", "Spin–orbit coupling more than halves the gap in r²SCAN+rVV10, so these values, which leave it out, may be far off."]}, "run_times": {"this_property": ["r²SCAN+rVV10 relaxation in a fixed cell, 6 runs (8 atoms, 189 k-points): from 8 s (1 step) to 20 s (5 steps) on 16 vCPUs (AMD EPYC), summing to 86 s.", "r²SCAN+rVV10 single point with band energies, 3 runs (8 atoms, 128 k-points, bands at 120 k-points): 14 to 15 s each on 16 vCPUs (AMD EPYC), summing to 43 s.", "Together these used 34 vCPU-minutes."]}}